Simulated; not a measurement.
{"formula": "Ag6S2F", "space_group": "C2/m", "property": "relaxed structure and formation energy", "method": {"name": "r²SCAN", "program": "dft", "known_error": "On compounds other than oxides and halides in our tests, it missed measured formation enthalpies by 0.06 eV per atom and volumes by 1.6% on average. Its competing phases and elements may have used any of our builds. Put on one zero, their energies agreed within 0.13 meV per atom in nine of ten, but about one magnetic run in fifty ended in another state."}, "notes": ["A learned potential took the relaxation's first steps, and DFT finished it. No distortion of lower symmetry was looked for, except any that an order of spins or orbitals brings, so the crystal may be unstable against one.", "The hull is built from a list of measured and predicted phases of these elements, in the same method. Most of those were relaxed by a learned potential and then loosely by DFT, which in a few left the potential's cell as it was.", "In our tests the cohesive energies of 22 transition metals missed by 0.4 eV per atom on average, and a compound carries its elements' errors in proportion.", "The states at the Fermi level are averaged over about 0.1 eV.", "A label such as Ag1 counts that element's sites, in the structure's order.", "The formation energy is relative to fcc Ag, orthorhombic S₈ and F₂ molecules.", "Our list of phases has no other structure of this formula, so none was compared."], "structure": {"cell": {"a": 10.199, "b": 3.78, "c": 8.002, "beta": 94.37}, "sites": [["Ag", "4i", 0.0465, 0, 0.3154], ["Ag", "4i", 0.3531, 0, 0.0688], ["Ag", "4i", 0.3642, 0, 0.4303], ["S", "4i", 0.2733, 0, 0.749], ["F", "2a", 0, 0, 0]], "relaxed_in": "r²SCAN", "before_relaxation": {"source": "a calculated one from the Alexandria database", "space_group": "C2/m", "cell": {"a": 10.328, "b": 3.804, "c": 8.131, "beta": 94.14}, "sites": [["Ag", "4i", 0.0477, 0, 0.317], ["Ag", "4i", 0.3509, 0, 0.0692], ["Ag", "4i", 0.3616, 0, 0.4299], ["S", "4i", 0.2739, 0, 0.7501], ["F", "2a", 0, 0, 0]]}}, "values": {"formation_energy_eV_per_atom": -0.302, "energy_above_hull_meV_per_atom": 64, "cohesive_energy_eV_per_atom": 2.97, "band_gap_eV": 0.0, "states_at_fermi_level_per_eV_per_atom": 0.12, "unenhanced_sommerfeld_coefficient_mJ_per_K2_per_mol_of_atoms": 0.28, "density_g_per_cm3": 7.89, "volume_Å3_per_atom": 17.09, "magnetic_order": "none", "dimensions_of_bonding": 3, "is_polar": false, "nearest_neighbours_Å": {"Ag–F": 2.5, "Ag–S": 2.63}, "neighbours": {"Ag1": "1 F at 2.53 Å, 3 S (2 at 2.71 and 1 at 3.26 Å) and 8 Ag at 2.85 to 3.30 Å", "Ag2": "2 F at 2.50 Å, 3 S (1 at 2.63 and 2 at 2.76 Å) and 3 Ag (1 at 2.89 and 2 at 2.98 Å)", "Ag3": "3 S (2 at 2.70 and 1 at 2.78 Å) and 9 Ag (6 at 2.85 to 2.91 and 3 at 3.26 to 3.30 Å)", "S": "9 Ag (8 at 2.63 to 2.78 and 1 at 3.26 Å)", "F": "6 Ag (4 at 2.50 and 2 at 2.53 Å) [FAg₆ octahedron, angles 81 to 99°]"}, "lowest_mixture_of_other_formulas": [{"formula": "Ag2S", "space_group": "Cmcm", "share_of_atoms": 0.667, "formation_energy_eV_per_atom": -0.125, "structure_is_from": "the Materials Project"}, {"formula": "Ag2F", "space_group": "P-3m1", "share_of_atoms": 0.333, "formation_energy_eV_per_atom": -0.847, "structure_is_from": "the Materials Project"}], "energy_above_that_mixture_meV_per_atom": 64}, "notes_on_the_results": {"notes": ["Through its 3 S and 1 F, Ag1 shares edges with 6 Ag, and corners with 17 Ag (Ag–S/F–Ag 56 to 180°). Through its 3 S and 2 F, Ag2 shares edges with 11 Ag, and corners with 12 Ag (Ag–S/F–Ag 113 to 180°). Through its 3 S, Ag3 shares edges with 4 Ag, and corners with 16 Ag (Ag–S–Ag 56 to 143°).", "No lower state came from starting with parallel spins."]}, "run_times": {"relaxation_and_ground_state": ["The learned potential PET-MAD, first guess at the structure, which DFT may not use (9 atoms): 16 s on 4 vCPUs (AMD EPYC).", "r²SCAN single point, 2 runs (9 atoms): 12 s (60 k-points, spin-polarised) and 14 s (240 k-points, light settings) on 4 vCPUs (AMD EPYC).", "r²SCAN single point, 2 runs (9 atoms, 240 k-points, spin-polarised, light settings): 7 to 9 s each on 16 vCPUs (AMD EPYC).", "r²SCAN relaxation, 2 runs (9 atoms): 15 s (240 k-points, 8 steps) and 15 s (588 k-points, 4 steps) on 16 vCPUs.", "r²SCAN single point with band energies (9 atoms, 375 k-points, bands at 406 k-points): 12 s on 16 vCPUs (AMD EPYC).", "Together these used 18 vCPU-minutes."]}}